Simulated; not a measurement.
{"formula": "CdSe", "space_group": "F-43m", "property": "second-order optical susceptibility", "method": {"name": "r²SCAN perturbation theory to third order, for the electrons at low frequency with the ions held, on the structure from r²SCAN+rVV10", "program": "The DFT code, with our own scripts for the figures over directions", "known_error": "In our tests on CdTe, ZnGeP₂, GaAs and ZnO, whose gaps in r²SCAN are under 1.5 eV, the largest entries were 1.2, 1.2, 1.35 and 3.2 times those measured with infrared light (ZnO's by Zu et al., arXiv:2304.14532), and a smaller entry was far rougher."}, "notes": ["The response has local fields but no excitons, and keeps r²SCAN's own gap, which is about 1.1 eV on its k-mesh, though a mesh can miss the band edges.", "d is half of χ⁽²⁾, in Voigt's notation with x, y and z along a, b and c. Symmetry, and Kleinman's at low frequency, gives the entries that aren't listed, and all change sign in the inverted crystal.", "A powder's d is Kurtz and Perry's root mean square over orientations, which ignores phase matching. The largest d is a size, without its sign.", "A direction in square brackets is a lattice vector's."], "caution": "The crystal's structure or ground state is in some doubt; see the notes after the results.", "values": {"powder_d_pm_per_V": 29.5, "largest_d_with_pump_and_harmonic_polarised_alike_pm_per_V": 40.3, "light_polarised_for_that_d": "along [111]", "d_pm_per_V": {"d14": 34.9}, "refractive_index": 2.556, "miller_ratio_pm_per_V": 0.174}, "measured": ["Measured on CdSe (P63mc): refractive index 2.4 (at 4300 nm).", "Measured on CdSe (P63mc): refractive index 2.5 (infrared transparency range).", "Measured on CdSe (P63mc): refractive index 2.5 (single crystal, at 10000 nm)."], "structure": {"cell": {"a": 6.102}, "sites": [["Cd", "4a", 0, 0, 0], ["Se", "4c", 0.25, 0.25, 0.25]], "relaxed_in": "r²SCAN+rVV10", "starting_structure": "a calculated one from the Materials Project"}, "ground_state": {"method": "r²SCAN+rVV10", "program": "dft", "energy_above_hull_meV_per_atom": 0, "magnetic_order": "none"}, "notes_on_the_results": {"notes": ["Miller's ratio is the powder's d over the cube of the mean linear susceptibility. The run bounds its own numerical error at 0.12 pm/V in an entry of d.", "The remaining notes are on the crystal's structure and ground state.", "At its size, the gap in r²SCAN+rVV10 is typically 20 to 40% too narrow, by our tests, and can be under half the real one."]}, "run_times": {"this_property": ["r²SCAN DFPT Raman tensors and χ⁽²⁾ with their ground state (2 atoms, 6×6×6 k-mesh, 8×8×8 k-mesh for the field's response in a reduced basis): 42 s on 16 vCPUs (AMD EPYC)."]}}